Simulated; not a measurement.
{"material": "amorphous Al₀.₈Dy₀.₂O₁.₅ on Ge", "family": "amorphous insulators on silicon, germanium and other cubic channels", "design": {"channel": "Ge", "host": "Al", "guest": "Dy", "share": 0.2, "nitrogen": 0}, "what": "one cell of amorphous Al₀.₈Dy₀.₂O₁.₅", "formula": "Al37Dy9O69", "method": "Quenched from the melt with the learned potential PET-MAD, which also gave the vibrations, and relaxed with its cell in r²SCAN (our DFT code). The gap with vibrations is from one snapshot, so its difference from the gap at rest is noisy. A gap is at Γ. It passes over one filled level for every 20 anions, and up to as many empty ones that are spread over fewer than ten atoms. Our DFT code is version 0.2.0, and VASP is version 6.6.1, in our patched build r10. PET-MAD gives forces in two ways, as the gradient of its energy and by a quicker direct prediction, which needn't agree with it. This cell was quenched with the gradient, and the glasses in the method's own check against measurements with the direct forces. The optical permittivity is from r²SCAN in VASP.", "check_against_measurements": {"summary": "This method failed its check, against internal photoemission from one group on 12 channels and photoemission from seven groups on silicon. Between channels, a change in the insulator's conduction edge over the channel's valence edge was 0.68 eV off (root mean square), where 0.5 was allowed and predicting no change gives 0.70. A change of insulator was 0.69 eV off for electrons, against 0.64, and 0.87 for holes, against 0.92. Without silica, both were about twice as far off as predicting no change. Against internal photoemission, the conduction edges of insulators other than silica lay 0.5 eV too low on silicon, on average, and 0.5 eV too high on germanium. Barriers for holes were 0.7 eV too high on average, and Al₂O₃'s and HfO₂'s on silicon 0.9 to 2.3 eV too high. Nine of the alloy channels weren't compared, SiGe among them. The channel's gap, which the barrier for electrons subtracts, is unchecked, as are the density, the permittivity and the bonds.", "properties": {}}, "known_limit": "Where our DFT code holds a lanthanide's 4f shell in the core, it uses pslibrary's PAW files with an added f projector. That projector was set by agreement with VASP, so a repeat in VASP isn't wholly independent.", "caveats": ["The learned potential treated Dy as Y. DFT has Dy with its 4f shell in the core, so the edges leave out any 4f levels.", "By our own rule, a cell is partly crystallised if its cations' strongest Bragg peak is over half a perfect crystal's. Glassy ones have 0.15 to 0.4 of it, and some lie between.", "The hybrid's gaps of these glasses can miss those of real films by about 2 eV either way. Silica's is 9.9 eV against a measured 8.9 (Afanas'ev and Stesmans, 2000)."], "quench_ps": 14.4, "partly_crystallised": false, "density_g_cm3": 4.255, "optical_permittivity_zz": 2.942, "gap_ev": {"r2scan": 4.343, "hse06": 5.379, "dielectric_dependent_pbe0": 6.99, "dielectric_dependent_pbe0_with_vibrations": 6.722}, "cations": {"Al": {"anions_around": 4.514, "median_bond_angstrom": 1.809}, "Dy": {"anions_around": 6.444, "median_bond_angstrom": 2.297}}, "largest_force_left_ev_angstrom": 0.041, "structure_from_learned_potential": {"lattice_angstrom": [[11.184, 0.0, 0.0], [0.0, 11.184, 0.0], [0.0, 0.0, 11.184]], "sites_fractional": [["Al", 0.0326, 0.5493, 0.5958], ["O", 0.9451, 0.0398, 0.9633], ["O", 0.053, 0.6905, 0.6485], ["O", 0.1204, 0.8095, 0.9515], ["O", 0.6697, 0.3548, 0.1796], ["O", 0.0249, 0.8995, 0.7287], ["Al", 0.394, 0.7033, 0.7899], ["Al", 0.5696, 0.4353, 0.0729], ["O", 0.2074, 0.537, 0.1099], ["Al", 0.7942, 0.043, 0.3428], ["O", 0.003, 0.3747, 0.1976], ["O", 0.1919, 0.2987, 0.065], ["Al", 0.6145, 0.9759, 0.5817], ["Dy", 0.0301, 0.8497, 0.5347], ["Dy", 0.1011, 0.7219, 0.1419], ["O", 0.6139, 0.1086, 0.107], ["O", 0.0923, 0.5855, 0.8465], ["Dy", 0.3169, 0.8881, 0.9798], ["O", 0.502, 0.9393, 0.7268], ["O", 0.866, 0.7497, 0.4578], ["Al", 0.6042, 0.8266, 0.8034], ["Al", 0.7025, 0.2934, 0.8747], ["O", 0.7369, 0.6261, 0.0817], ["O", 0.9671, 0.5681, 0.0679], ["Al", 0.7246, 0.2158, 0.1302], ["Al", 0.6015, 0.9736, 0.022], ["O", 0.4117, 0.1588, 0.4269], ["O", 0.4606, 0.029, 0.9641], ["O", 0.0759, 0.9205, 0.1521], ["O", 0.6318, 0.4255, 0.928], ["O", 0.6759, 0.9469, 0.8903], ["O", 0.8398, 0.5249, 0.8545], ["O", 0.2215, 0.244, 0.5188], ["O", 0.1604, 0.4722, 0.5417], ["Al", 0.5085, 0.0919, 0.7914], ["Al", 0.1405, 0.3305, 0.6383], ["O", 0.6806, 0.6973, 0.8845], ["O", 0.913, 0.5058, 0.5039], ["O", 0.0925, 0.1976, 0.72], ["Al", 0.3603, 0.3055, 0.445], ["Al", 0.0922, 0.9851, 0.2967], ["O", 0.7497, 0.3269, 0.7135], ["Al", 0.3156, 0.3008, 0.1583], ["O", 0.2968, 0.8316, 0.7862], ["O", 0.3627, 0.633, 0.4462], ["O", 0.5523, 0.8578, 0.4965], ["Al", 0.8272, 0.6512, 0.9466], ["Al", 0.0675, 0.9527, 0.9987], ["O", 0.567, 0.2057, 0.8863], ["O", 0.9927, 0.4239, 0.6933], ["Al", 0.3882, 0.0814, 0.2933], ["Al", 0.6334, 0.7402, 0.5788], ["Al", 0.9994, 0.136, 0.6114], ["Al", 0.0492, 0.7547, 0.8082], ["O", 0.9345, 0.96, 0.3581], ["Al", 0.3444, 0.9538, 0.703], ["O", 0.819, 0.1541, 0.235], ["O", 0.7392, 0.3251, 0.4817], ["Al", 0.7227, 0.1899, 0.5883], ["Al", 0.6818, 0.4034, 0.3389], ["Al", 0.8661, 0.3741, 0.5847], ["O", 0.5343, 0.6977, 0.7054], ["Al", 0.8619, 0.8228, 0.3221], ["O", 0.466, 0.9518, 0.2805], ["O", 0.4972, 0.7221, 0.2856], ["O", 0.6341, 0.637, 0.4552], ["O", 0.5991, 0.1211, 0.6589], ["O", 0.786, 0.5244, 0.316], ["O", 0.6032, 0.8413, 0.1046], ["O", 0.1377, 0.8248, 0.3648], ["O", 0.7049, 0.8654, 0.6693], ["O", 0.3386, 0.5965, 0.9057], ["O", 0.4055, 0.4108, 0.546], ["O", 0.7112, 0.0703, 0.474], ["O", 0.3484, 0.1033, 0.7632], ["O", 0.8526, 0.1089, 0.6592], ["Al", 0.9821, 0.4678, 0.8466], ["O", 0.4829, 0.7779, 0.9157], ["Dy", 0.3443, 0.8261, 0.3896], ["Al", 0.581, 0.8498, 0.2646], ["Dy", 0.9839, 0.1991, 0.0889], ["O", 0.2283, 0.3819, 0.7656], ["O", 0.7277, 0.9018, 0.2951], ["Dy", 0.0838, 0.3047, 0.3558], ["Dy", 0.664, 0.5361, 0.7616], ["O", 0.0256, 0.3578, 0.9459], ["O", 0.9164, 0.7213, 0.2231], ["O", 0.1913, 0.0442, 0.9701], ["O", 0.4455, 0.3348, 0.0656], ["O", 0.2475, 0.0245, 0.3397], ["O", 0.304, 0.9511, 0.5552], ["O", 0.533, 0.4489, 0.3371], ["O", 0.2824, 0.3387, 0.3067], ["Al", 0.8515, 0.5835, 0.1827], ["Al", 0.0845, 0.4386, 0.0764], ["O", 0.3067, 0.6078, 0.6904], ["O", 0.7949, 0.242, 0.9928], ["Dy", 0.2079, 0.2104, 0.8721], ["O", 0.0867, 0.0454, 0.5181], ["Al", 0.2434, 0.0837, 0.4916], ["O", 0.4995, 0.579, 0.0801], ["Al", 0.3128, 0.5326, 0.554], ["Al", 0.4849, 0.1753, 0.035], ["Al", 0.3408, 0.6098, 0.0642], ["Al", 0.5037, 0.5964, 0.377], ["O", 0.9064, 0.769, 0.883], ["O", 0.9783, 0.2722, 0.5272], ["O", 0.3019, 0.7524, 0.1192], ["O", 0.7535, 0.627, 0.6263], ["Al", 0.7942, 0.608, 0.4685], ["Dy", 0.856, 0.9585, 0.8047], ["O", 0.3773, 0.1533, 0.1571], ["Al", 0.2351, 0.5305, 0.8083], ["Al", 0.595, 0.7011, 0.0257], ["O", 0.0656, 0.1423, 0.2604]]}, "structure_after_r2scan": {"lattice_angstrom": [[11.461, 0.03, 0.223], [0.03, 11.267, -0.09], [0.223, -0.09, 10.777]], "sites_fractional": [["Al", 0.032, 0.5473, 0.6013], ["O", 0.9454, 0.0349, 0.9706], ["O", 0.0482, 0.6923, 0.6437], ["O", 0.1221, 0.808, 0.9437], ["O", 0.6879, 0.3437, 0.1818], ["O", 0.018, 0.9007, 0.7303], ["Al", 0.3946, 0.7055, 0.7877], ["Al", 0.571, 0.4406, 0.1083], ["O", 0.206, 0.5435, 0.1149], ["Al", 0.8032, 0.0425, 0.3365], ["O", 0.0105, 0.3727, 0.203], ["O", 0.2073, 0.3101, 0.056], ["Al", 0.6291, 0.9755, 0.5809], ["Dy", 0.0189, 0.8484, 0.5304], ["Dy", 0.0973, 0.7208, 0.1384], ["O", 0.6077, 0.109, 0.1148], ["O", 0.0901, 0.5885, 0.8432], ["Dy", 0.314, 0.8937, 0.9841], ["O", 0.5078, 0.9396, 0.7152], ["O", 0.8554, 0.7488, 0.455], ["Al", 0.6001, 0.8287, 0.8043], ["Al", 0.6968, 0.2949, 0.8786], ["O", 0.7353, 0.6287, 0.0873], ["O", 0.9729, 0.5568, 0.0618], ["Al", 0.7258, 0.2042, 0.1253], ["Al", 0.5922, 0.9717, 0.0313], ["O", 0.3946, 0.1517, 0.4289], ["O", 0.4607, 0.0309, 0.9641], ["O", 0.0848, 0.9181, 0.1467], ["O", 0.6349, 0.4264, 0.9455], ["O", 0.6678, 0.9507, 0.891], ["O", 0.8363, 0.5324, 0.8558], ["O", 0.2122, 0.2388, 0.5285], ["O", 0.1594, 0.4707, 0.5426], ["Al", 0.5114, 0.0899, 0.7941], ["Al", 0.1303, 0.3331, 0.6496], ["O", 0.673, 0.7029, 0.8879], ["O", 0.9178, 0.5048, 0.5065], ["O", 0.088, 0.198, 0.7305], ["Al", 0.3437, 0.2963, 0.4521], ["Al", 0.0885, 0.9875, 0.2935], ["O", 0.7501, 0.3274, 0.7152], ["Al", 0.3174, 0.301, 0.1599], ["O", 0.3074, 0.8373, 0.7855], ["O", 0.3602, 0.6277, 0.4292], ["O", 0.5871, 0.8595, 0.4763], ["Al", 0.8128, 0.663, 0.9426], ["Al", 0.0692, 0.9523, 0.991], ["O", 0.5621, 0.2106, 0.8883], ["O", 0.9913, 0.4251, 0.7032], ["Al", 0.3795, 0.0751, 0.2894], ["Al", 0.6443, 0.7372, 0.5748], ["Al", 0.9983, 0.1345, 0.6201], ["Al", 0.0433, 0.7556, 0.8066], ["O", 0.935, 0.956, 0.3556], ["Al", 0.3539, 0.9537, 0.693], ["O", 0.8263, 0.1472, 0.2225], ["O", 0.7422, 0.3305, 0.4798], ["Al", 0.7303, 0.1918, 0.5919], ["Al", 0.6926, 0.4055, 0.3358], ["Al", 0.8664, 0.3775, 0.5918], ["O", 0.5358, 0.6997, 0.7027], ["Al", 0.8579, 0.8231, 0.3159], ["O", 0.4604, 0.9494, 0.2798], ["O", 0.5052, 0.7273, 0.2846], ["O", 0.6339, 0.6231, 0.4562], ["O", 0.6088, 0.1204, 0.6625], ["O", 0.797, 0.522, 0.3143], ["O", 0.6044, 0.8447, 0.1149], ["O", 0.1283, 0.8148, 0.357], ["O", 0.708, 0.8615, 0.6695], ["O", 0.3326, 0.6046, 0.9066], ["O", 0.4037, 0.4112, 0.5302], ["O", 0.7218, 0.0743, 0.4727], ["O", 0.3573, 0.103, 0.757], ["O", 0.8529, 0.1056, 0.666], ["Al", 0.9772, 0.4773, 0.8685], ["O", 0.4788, 0.7825, 0.9218], ["Dy", 0.3258, 0.8123, 0.3523], ["Al", 0.5848, 0.8585, 0.2948], ["Dy", 0.9785, 0.2016, 0.0843], ["O", 0.2271, 0.3859, 0.7666], ["O", 0.7344, 0.9087, 0.2861], ["Dy", 0.0822, 0.301, 0.3605], ["Dy", 0.6593, 0.5367, 0.7718], ["O", 0.0278, 0.3559, 0.9501], ["O", 0.9154, 0.7217, 0.2128], ["O", 0.1886, 0.0448, 0.9609], ["O", 0.4561, 0.3344, 0.0881], ["O", 0.2401, 0.0177, 0.3311], ["O", 0.3028, 0.944, 0.5462], ["O", 0.5531, 0.4683, 0.2915], ["O", 0.2755, 0.3364, 0.312], ["Al", 0.8549, 0.5827, 0.1749], ["Al", 0.0946, 0.4352, 0.0802], ["O", 0.309, 0.6093, 0.685], ["O", 0.7927, 0.2282, 0.9798], ["Dy", 0.2189, 0.2103, 0.8682], ["O", 0.0836, 0.0421, 0.5173], ["Al", 0.2383, 0.076, 0.4921], ["O", 0.4934, 0.5821, 0.08], ["Al", 0.3094, 0.5312, 0.5436], ["Al", 0.4877, 0.1794, 0.0399], ["Al", 0.3401, 0.6137, 0.0702], ["Al", 0.5083, 0.6, 0.3695], ["O", 0.9032, 0.7732, 0.8894], ["O", 0.9722, 0.2686, 0.5349], ["O", 0.2995, 0.7566, 0.1356], ["O", 0.7531, 0.6224, 0.629], ["Al", 0.7991, 0.6017, 0.4672], ["Dy", 0.8511, 0.9626, 0.8153], ["O", 0.3677, 0.1504, 0.1521], ["Al", 0.2329, 0.5358, 0.808], ["Al", 0.5881, 0.7054, 0.0402], ["O", 0.0627, 0.1414, 0.2567]]}, "run_times": ["r²SCAN and HSE06 on the channel's crystal in our DFT code (8 atoms): 44 s on 16 vCPUs (Intel Xeon).", "melt and quench of the insulator on the channel with PET-MAD, 10 runs (244 atoms): 864 to 1,401 s each on 16 vCPUs (AMD EPYC).", "r²SCAN relaxation of the stack in our DFT code, 10 runs (244 atoms): 256 to 697 s each on 16 vCPUs (AMD EPYC, Intel Xeon).", "melt, quench and vibrations of the glass with PET-MAD, on its energy's gradient, 6 runs (115 atoms): 3,983 to 4,101 s each on 4 vCPUs (AMD EPYC).", "r²SCAN relaxation of the glass in our DFT code, 6 runs (115 atoms): 103 to 271 s each on 16 vCPUs (AMD EPYC, Intel Xeon).", "levels of the glass in our DFT code, once with HSE06 and twice with dielectric-dependent PBE0, 6 runs (115 atoms): 166 to 311 s each on 16 vCPUs (AMD EPYC, Intel Xeon)."]}